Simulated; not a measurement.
{"formula": "InSe", "space_group": "C2/m", "property": "dielectric response", "method": {"name": "r²SCAN perturbation theory for the field, and r²SCAN+rVV10 finite displacements for the vibrations, at 0 K", "program": "dft", "known_error": "In our tests against measurements, in r²SCAN, electronic permittivities of main-group and closed-shell compounds were typically 4% too high (65 crystals), and static ones under 20 were 4% off (85, mostly measured at room temperature)."}, "notes": ["In our tests on crystals that have gaps under 1.5 eV and no Pb or Bi, the electronic permittivity was up to 40% off.", "The indices and the reflectance, at normal incidence, hold well below the gap and above the vibrations, and the polarisability is by Clausius and Mossotti's relation. A single permittivity is a mean over directions, and the single index and the reflectance follow from the mean electronic permittivity. The principal indices are listed lowest first, and the birefringence is their spread.", "Tensors have x along a and y in the plane of a and b, and a Born tensor is that of the atom at its site's listed position, with a row for each direction of the field.", "The listed frequencies are harmonic, at Γ and transverse, with each degenerate set given once. Stability away from Γ wasn't calculated.", "The remaining notes are on the crystal's structure and ground state.", "The gap in r²SCAN+rVV10 is typically 20 to 30% too narrow, by our tests."], "caution": "The crystal's structure or ground state is in some doubt; see the notes after the results.", "structure": {"cell": {"a": 11.752, "b": 4.106, "c": 4.711, "beta": 110.35}, "sites": [["In", "4i", 0.1131, 0, 0.4644], ["Se", "4i", 0.3424, 0, 0.8506]], "relaxed_in": "r²SCAN+rVV10", "starting_structure": "a calculated one from the Materials Project"}, "values": {"static_permittivity": 16.0, "electronic_permittivity": 9.92, "ionic_permittivity": 6.08, "refractive_index": 3.15, "principal_refractive_indices": [2.835, 3.033, 3.537], "birefringence": 0.703, "reflectance_below_the_gap": 0.268, "electronic_polarisability_Å3_per_formula_unit": 9.52, "static_permittivity_tensor": [[20.3, 0, -0.3], [0, 16.7, 0], [-0.3, 0, 11.0]], "electronic_permittivity_tensor": [[12.5, 0, -0.15], [0, 9.2, 0], [-0.15, 0, 8.04]], "born_charges_e": [{"site": "In", "mean": 2.64, "tensor": [[2.88, 0, -0.01], [0, 2.93, 0], [0.06, 0, 2.1]]}, {"site": "Se", "mean": -2.64, "tensor": [[-2.88, 0, 0.01], [0, -2.93, 0], [-0.06, 0, -2.1]]}], "infrared_active_frequencies_cm-1": [145, 151, 171], "permittivity_that_each_adds": [2.56, 2.49, 1.02], "other_optical_frequencies_cm-1": [61, 67, 143, 171, 173, 220], "highest_polar_longitudinal_frequency_cm-1": 203}, "measured": ["Measured on InSe (phase not stated): electronic permittivity 6.2 (in the basal plane).", "Measured on InSe (R3m): electronic permittivity 7.4 (in the basal plane).", "Measured on InSe (layered, R3m): electronic permittivity 7 (along c, reflectivity).", "Measured on InSe (gamma (layered), R3m): highest zone-centre phonon 227 cm⁻¹ (Raman).", "Measured on InSe (phase not stated): static permittivity 10.6."], "ground_state": {"method": "r²SCAN+rVV10", "program": "dft", "energy_above_hull_meV_per_atom": 14, "magnetic_order": "none"}, "notes_on_the_results": {"notes": ["Light that passes straight through the layers has indices of 3.033 and 3.536, which differ by 0.503.", "Of the 6.08 that the ions add to the mean permittivity, 2.56 comes from the vibration at 145 cm⁻¹ (kinetic energy 59% Se and 41% In), 2.49 from that at 151 cm⁻¹ (59% Se and 41% In) and 1.02 from that at 171 cm⁻¹ (59% Se and 41% In). The polar vibrations' mean frequency, weighted by what each adds and taken over inverse squares, is 151 cm⁻¹.", "The lowest optical vibration's kinetic energy is 79% In and 21% Se, and the highest one's 69% In and 31% Se.", "The structure's symmetry forbids piezoelectricity.", "The remaining notes are on the crystal's structure and ground state.", "The crystal lies 14 meV per atom above another structure of this formula, one from the Materials Project in space group R3m."]}, "run_times": {"this_property": ["r²SCAN+rVV10 finite-difference Γ-point phonons with their ground state (4 atoms, 147 k-points): 1.7 min on 16 vCPUs (AMD EPYC).", "r²SCAN DFPT permittivity and Born charges with their ground state (4 atoms, 147 k-points, 1,440-point k-mesh for the field's response in a reduced basis): 4.8 min on 16 vCPUs (AMD EPYC).", "Together these used 1.8 vCPU-hours."]}}